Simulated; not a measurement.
{"subject": "Diffusion of W in place of Co, with one Co vacancy, along the Σ5 (310)[001] symmetric tilt boundary of CoSi2 (fluorite)", "series": ["Vacancies, alone or with a guest, diffusing along the Σ5 (310)[001] symmetric tilt boundary of CoSi2 (fluorite), in which the moving element changes", "Diffusion of W in place of Co, with one Co vacancy, along grain boundaries of CoSi2 (fluorite), in which the boundary changes"], "method": "Plane-wave PAW r²SCAN, at a cutoff of 510 eV, with no spin–orbit coupling, zero-point energy, tunnelling or entropy. The periodic cell has 174 sites and one defect, 8.4 Å from its images. Its size is fixed, as are the atoms at its second boundary, 12.4 Å away. The perfect crystal's cell has 96 sites, and meshes that are about as dense. The perfect crystal's lowest form was also relaxed in r²SCAN in a cell of 324 sites. That changes its lowest energy by -0.10 eV in r²SCAN, and the segregation energies count from there. PBEsol and RPBE take r²SCAN's change. The perfect crystal's barriers are still the smaller cell's. A learned potential proposed the defect's forms and the hops between them, some of several atoms at once, within about 4.5 Å of the boundary. An optimiser of ours then relaxed on r²SCAN's forces the forms that might be lowest, and the forms and saddles of the lowest routes, aiming at 0.03 eV/Å, on 4 k-points and with a Gaussian smearing of 0.25 eV. Those runs had no spin. It passed by those of the host's hops that the potential, corrected by the case's DFT results, put about 0.3 eV or more under their route's top. For some lesser hop it found only a path that stays under the route's top, and no saddle. Hops in which atoms pass from site to site in a ring round the cell, or that take an antisite about half its width from the rest of the defect, were left out. Each relaxed hop was traced from end to end, in steps that move no atom by more than about 1 Å, so a short one may have no points but its ends and its top. No frequencies were calculated. Each energy is a single point on 26 k-points, with a search for lower electronic states, extrapolated from a smearing of 0.15 eV. There the program solves a few k-points and interpolates to the rest, and the search's trials take a coarser mesh. The other methods are such single points on r²SCAN's deciding structures, on 26 k-points, scaled to their own volume of CoSi2: PBEsol (390 eV, lengths × 0.9993) and RPBE (390 eV, lengths × 1.0144). Lengths, charges and moments are r²SCAN's. A route is a chain of hops that carries W on without end, at least partly along the named direction, and its migration barrier is its highest point over that defect's lowest form. A guest and its vacancy or extra atom travel together, within about half the cell's width, so routes on which they part are left out. Of the host's atoms only Co was sent from site to site, so forms and routes with antisites weren't sought, though any that turned up count. They could raise or lower the barrier. Each migration barrier counts from the lowest state in its own cell, so where the boundary binds the mover it can have a higher one than the crystal and still carry more.", "known_errors": "In random cases without a gap, a second search, twice as hard and on another potential, changed the easiest direction's value by 0.03 eV on average (2% of the mean value), and by over 0.1 eV in 4 of 32, and the other direction's by 0.02 eV on average (1% of the mean value), and by over 0.1 eV in 3 of 32. In tests, mostly of metals' grain boundaries, a new search in a cell of about twice the area changed the easiest direction's value by 0.15 eV on average (8% of the mean value), and by over 0.1 eV in 7 of 12, and the other direction's by 0.13 eV on average (6% of the mean value), and by over 0.1 eV in 3 of 11. One ordered boundary or interface at 0 K isn't a real one, which is more disordered and has many routes. ", "lab_check": "Too few measurements could be compared to pass or fail our migration barriers in conducting compounds. The mean error of r²SCAN was 1.56 eV for 3 loosely measured activation energies of guests in films of TiN (205% of their size, with all of ours too high). Such measurements disagree widely, and a film may have open gaps between its grains.", "clean_boundary": {"method": "r²SCAN", "crystal": "fluorite", "sigma": 5, "disorientation_deg": 36.87, "energy_J_m2": 1.29, "excess_volume_A": 0.22, "roomiest_hole_radius_A": 2.49, "roomiest_hole_radius_in_the_bulk_A": 2.3, "repeat_in_coincidence_cells": 2, "found_by": "A search of 6,984 trials on interatomic potentials, ranked by the learned PET-MAD, varied the grains' slide, the boundary's number of atoms and its repeat, at the crystal's composition. r²SCAN relaxed the lowest candidates, and this is the lowest of those that ended soundly, or the simplest that ties with it. Another form lies within 3% of its energy."}, "doubts": ["At the boundary a lone Co vacancy's lowest form has antisites in r²SCAN. Those weren't sought systematically beside the guest, so the pair may be only metastable, and its values don't compare with that vacancy's.", "Some of these results are doubtful; see the notes after them."], "in_the_perfect_crystal": [{"defect": "W in place of Co, with one Co vacancy", "searched": {"PET-MAD": {"starts": 108, "forms": 49, "paths": 245}, "r²SCAN": {"forms": 7, "paths": 4, "further_tops_looked_at": 6}}, "forms": [{"form": "A", "W": {"neighbours_A": {"Si": [2.41, 2.42, 2.43, 2.49, 2.51, 2.51, 2.53, 2.56], "Co": [2.64, 2.64, 2.69, 2.69, 2.7]}, "next_atom_beyond_those_A": 4.2, "Voronoi_volume_A3": 11.6, "from_the_nearest_Co_site_A": 2.56, "Bader_charge_e": 0.16}, "emptiest_Co_site_before_it_was_emptied": {"neighbours_A": {"Si": [2.3, 2.3, 2.3, 2.3, 2.3, 2.3, 2.3, 2.3]}, "next_atom_beyond_those_A": 3.76, "Voronoi_volume_A3": 10.6}, "nearest_atom_to_that_site_now_A": 1.96, "W_to_that_A": 4.52, "over_the_lowest_form_eV": {"r²SCAN": 0.0}}, {"form": "B", "W": {"neighbours_A": {"Si": [2.36, 2.36, 2.46, 2.46, 2.46, 2.46, 2.55, 2.55], "Co": [2.69, 2.69, 2.71, 2.71]}, "next_atom_beyond_those_A": 4.33, "Voronoi_volume_A3": 11.7, "from_the_nearest_Co_site_A": 2.58, "Bader_charge_e": -0.01}, "emptiest_Co_site_before_it_was_emptied": {"neighbours_A": {"Si": [2.3, 2.3, 2.3, 2.3, 2.3, 2.3, 2.3, 2.3]}, "next_atom_beyond_those_A": 3.76, "Voronoi_volume_A3": 10.6}, "nearest_atom_to_that_site_now_A": 2.29, "W_to_that_A": 2.58, "over_the_lowest_form_eV": {"r²SCAN": 0.24}}, {"form": "C", "W": {"neighbours_A": {"Si": [2.38, 2.4, 2.41, 2.47, 2.52, 2.59, 2.63, 2.7]}, "next_atom_beyond_those_A": 3.1, "Voronoi_volume_A3": 14.0, "from_the_nearest_Co_site_A": 0.57, "Bader_charge_e": -0.19}, "emptiest_Co_site_before_it_was_emptied": {"neighbours_A": {"Si": [2.3, 2.3, 2.3, 2.3, 2.3, 2.3, 2.3, 2.3]}, "next_atom_beyond_those_A": 3.76, "Voronoi_volume_A3": 10.6}, "nearest_atom_to_that_site_now_A": 1.65, "W_to_that_A": 3.5, "over_the_lowest_form_eV": {"r²SCAN": 0.44}}], "main_hops": [{"hop": 1, "between_forms": ["one that isn't listed", "one that isn't listed"], "atoms_that_move_A": [["Si", 2.17], ["Co", 2.16]], "Si_at_the_top": {"neighbours_A": {"Co": [2.33], "Si": [2.37, 2.39, 2.43, 2.63, 2.72, 2.73, 3.0], "W": [2.56]}, "next_atom_beyond_those_A": 3.36, "Voronoi_volume_A3": 13.9, "Bader_charge_e": -0.07}, "top_over_the_lowest_form_eV": {"r²SCAN": 2.4}}, {"hop": 2, "between_forms": ["one that isn't listed", "one that isn't listed"], "atoms_that_move_A": [["Co", 2.18]], "Co_at_the_top": {"neighbours_A": {"Si": [2.24, 2.29, 2.34, 2.37]}, "next_atom_beyond_those_A": 2.69, "Voronoi_volume_A3": 15.1, "Bader_charge_e": -0.29, "moment_muB": 0.58}, "top_over_the_lowest_form_eV": {"r²SCAN": 2.45}}, {"hop": 3, "between_forms": ["C", "B"], "atoms_that_move_A": [["W", 2.38]], "W_at_the_top": {"neighbours_A": {"Si": [2.32, 2.32, 2.34, 2.34]}, "next_atom_beyond_those_A": 2.77, "Voronoi_volume_A3": 14.4, "Bader_charge_e": -0.15}, "top_over_its_two_ends_eV": {"r²SCAN": [2.04, 2.23]}, "top_over_the_lowest_form_eV": {"r²SCAN": 2.48}}], "lowest_route_in_any_direction": {"hops_in_a_repeat": 14, "repeat_A": 3.76, "highest_hop": 3, "migration_barrier_eV": {"r²SCAN": 2.48, "PBEsol": 2.42, "RPBE": 2.22}}}], "at_the_boundary": [{"defect": "W in place of Co, with one Co vacancy", "searched": {"PET-MAD": {"starts": 693, "forms": 603, "paths": 345}, "r²SCAN": {"forms": 39, "paths": 24, "further_tops_looked_at": 3}}, "forms": [{"form": "A", "W": {"height_A": 0.03, "neighbours_A": {"Si": [2.51, 2.51, 2.53, 2.54, 2.56, 2.61, 2.64, 2.73, 2.75], "Co": [2.78, 2.79, 2.82, 2.84, 2.86]}, "next_atom_beyond_those_A": 4.11, "Voronoi_volume_A3": 12.9, "from_the_nearest_Co_site_A": 2.64, "Bader_charge_e": 0.49}, "antisites": ["Si on Co, 2.3 Å from the empty site"], "atoms_between_sites": ["W"], "element_of_the_empty_site": "Si", "emptiest_Co_site_before_it_was_emptied": {"height_A": 0.45, "neighbours_A": {"Si": [2.23, 2.28, 2.3, 2.33, 2.34, 2.37], "Co": [2.64]}, "next_atom_beyond_those_A": 2.96, "Voronoi_volume_A3": 12.8}, "nearest_atom_to_that_site_now_A": 1.8, "W_to_that_A": 3.14, "host_atoms_well_off_their_sites": 1, "over_the_lowest_form_eV": {"r²SCAN": 0.0}}, {"form": "B", "W": {"height_A": 0.02, "neighbours_A": {"Si": [2.52, 2.52, 2.54, 2.54, 2.56, 2.62, 2.63, 2.69, 2.7], "Co": [2.77, 2.79, 2.82, 2.83, 2.84]}, "next_atom_beyond_those_A": 4.01, "Voronoi_volume_A3": 12.8, "from_the_nearest_Co_site_A": 2.64, "Bader_charge_e": 0.51}, "antisites": ["Si on Co, 2.3 Å from the empty site"], "atoms_between_sites": ["W"], "element_of_the_empty_site": "Si", "emptiest_Co_site_before_it_was_emptied": {"height_A": 0.45, "neighbours_A": {"Si": [2.23, 2.28, 2.3, 2.33, 2.34, 2.37], "Co": [2.64]}, "next_atom_beyond_those_A": 2.96, "Voronoi_volume_A3": 12.8}, "nearest_atom_to_that_site_now_A": 1.86, "W_to_that_A": 3.09, "host_atoms_well_off_their_sites": 1, "over_the_lowest_form_eV": {"r²SCAN": 0.02}}, {"form": "C", "W": {"height_A": 0.04, "neighbours_A": {"Si": [2.49, 2.53, 2.56, 2.58, 2.58, 2.61, 2.65, 2.71, 2.78], "Co": [2.76, 2.8, 2.81, 2.84, 2.85]}, "next_atom_beyond_those_A": 3.98, "Voronoi_volume_A3": 13.0, "from_the_nearest_Co_site_A": 2.67, "Bader_charge_e": 0.53}, "emptiest_Co_site_before_it_was_emptied": {"height_A": 0.45, "neighbours_A": {"Si": [2.23, 2.28, 2.3, 2.33, 2.34, 2.37], "Co": [2.64]}, "next_atom_beyond_those_A": 2.96, "Voronoi_volume_A3": 12.8}, "nearest_atom_to_that_site_now_A": 2.1, "W_to_that_A": 3.08, "over_the_lowest_form_eV": {"r²SCAN": 1.54}}, {"form": "D", "W": {"height_A": 1.83, "neighbours_A": {"Si": [2.41, 2.45, 2.49, 2.52, 2.54, 2.54, 2.63], "Co": [2.53, 2.62, 2.72, 2.73, 2.8]}, "next_atom_beyond_those_A": 3.62, "Voronoi_volume_A3": 12.5, "from_the_nearest_Co_site_A": 2.27, "Bader_charge_e": 0.3}, "emptiest_Co_site_before_it_was_emptied": {"height_A": 1.96, "neighbours_A": {"Si": [2.29, 2.29, 2.3, 2.33, 2.34, 2.36, 2.4, 2.52], "Co": [2.97]}, "next_atom_beyond_those_A": 3.55, "Voronoi_volume_A3": 11.2}, "nearest_atom_to_that_site_now_A": 2.13, "W_to_that_A": 2.66, "over_the_lowest_form_eV": {"r²SCAN": 2.46}}, {"form": "E", "W": {"height_A": 0.0, "neighbours_A": {"Si": [2.44, 2.48, 2.58, 2.68, 2.7, 2.89, 2.96], "Co": [2.46, 2.53, 2.56, 2.62]}, "next_atom_beyond_those_A": 3.76, "Voronoi_volume_A3": 13.9, "from_the_nearest_Co_site_A": 0.24, "Bader_charge_e": 0.54}, "emptiest_Co_site_before_it_was_emptied": {"height_A": 0.03, "neighbours_A": {"Si": [2.31, 2.33, 2.38, 2.46, 2.47, 2.52, 2.55, 2.59, 2.62]}, "next_atom_beyond_those_A": 3.59, "Voronoi_volume_A3": 12.7}, "nearest_atom_to_that_site_now_A": 1.98, "W_to_that_A": 4.36, "over_the_lowest_form_eV": {"r²SCAN": 2.59}}, {"form": "F", "W": {"height_A": 0.85, "neighbours_A": {"Si": [2.4, 2.42, 2.48, 2.49, 2.73, 2.8, 2.88], "Co": [2.5, 2.74]}, "next_atom_beyond_those_A": 3.09, "Voronoi_volume_A3": 14.9, "from_the_nearest_Co_site_A": 2.15, "Bader_charge_e": 0.3}, "antisites": ["Si on Co, 3.6 Å from the empty site", "W on Si, 2.3 Å from the empty site"], "element_of_the_empty_site": "Co", "emptiest_Co_site_before_it_was_emptied": {"height_A": 0.45, "neighbours_A": {"Si": [2.23, 2.28, 2.3, 2.33, 2.34, 2.37], "Co": [2.64]}, "next_atom_beyond_those_A": 2.96, "Voronoi_volume_A3": 12.8}, "nearest_atom_to_that_site_now_A": 1.94, "W_to_that_A": 2.2, "host_atoms_well_off_their_sites": 1, "over_the_lowest_form_eV": {"r²SCAN": 2.78}}, {"form": "G", "W": {"height_A": 0.82, "neighbours_A": {"Si": [2.4, 2.46, 2.49, 2.57, 2.61, 2.84], "Co": [2.58, 2.86, 2.92, 2.96, 2.98]}, "next_atom_beyond_those_A": 3.37, "Voronoi_volume_A3": 15.7, "from_the_nearest_Co_site_A": 2.37, "Bader_charge_e": 0.4}, "antisites": ["Si on Co, 4.2 Å from the empty site"], "atoms_between_sites": ["W"], "element_of_the_empty_site": "Co", "emptiest_Co_site_before_it_was_emptied": {"height_A": 0.03, "neighbours_A": {"Si": [2.31, 2.33, 2.38, 2.46, 2.47, 2.52, 2.55, 2.59, 2.62]}, "next_atom_beyond_those_A": 3.59, "Voronoi_volume_A3": 12.7}, "nearest_atom_to_that_site_now_A": 0.17, "W_to_that_A": 2.57, "host_atoms_well_off_their_sites": 1, "over_the_lowest_form_eV": {"r²SCAN": 3.39}}, {"form": "H", "W": {"height_A": 1.83, "neighbours_A": {"Si": [2.41, 2.41, 2.51, 2.52, 2.52, 2.57, 2.69], "Co": [2.46, 2.76, 2.81, 2.81, 3.08]}, "next_atom_beyond_those_A": 3.71, "Voronoi_volume_A3": 13.0, "from_the_nearest_Co_site_A": 2.28, "Bader_charge_e": 0.28, "moment_muB": 0.02}, "emptiest_Co_site_before_it_was_emptied": {"height_A": 0.45, "neighbours_A": {"Si": [2.23, 2.28, 2.3, 2.33, 2.34, 2.37], "Co": [2.64]}, "next_atom_beyond_those_A": 2.96, "Voronoi_volume_A3": 12.8}, "nearest_atom_to_that_site_now_A": 1.81, "W_to_that_A": 5.32, "host_atoms_well_off_their_sites": 1, "over_the_lowest_form_eV": {"r²SCAN": 3.4}}], "main_hops": [{"hop": 1, "between_forms": ["G", "E"], "atoms_that_move_A": [["W", 2.28], ["Si", 2.05]], "W_at_the_top": {"height_A": 0.08, "neighbours_A": {"Co": [2.34, 2.35, 2.75], "Si": [2.43, 2.57, 2.74, 2.86, 2.88, 2.91]}, "next_atom_beyond_those_A": 3.18, "Voronoi_volume_A3": 15.8, "Bader_charge_e": 0.59}, "top_over_its_two_ends_eV": {"r²SCAN": [0.94, 1.74]}, "top_over_the_lowest_form_eV": {"r²SCAN": 4.33}}, {"hop": 2, "between_forms": ["C", "F"], "atoms_that_move_A": [["W", 2.73], ["Si", 2.37]], "W_at_the_top": {"height_A": 0.29, "neighbours_A": {"Si": [2.34, 2.37, 2.46, 2.56, 2.8, 2.86], "Co": [2.65, 2.82]}, "next_atom_beyond_those_A": 3.03, "Voronoi_volume_A3": 15.2, "Bader_charge_e": 0.2}, "top_over_its_two_ends_eV": {"r²SCAN": [2.98, 1.74]}, "top_over_the_lowest_form_eV": {"r²SCAN": 4.52}}, {"hop": 3, "between_forms": ["H", "D"], "atoms_that_move_A": [["Co", 2.58]], "Co_at_the_top": {"height_A": 1.12, "neighbours_A": {"Si": [2.07, 2.16, 2.19, 2.38, 2.39]}, "next_atom_beyond_those_A": 2.63, "Voronoi_volume_A3": 12.8, "Bader_charge_e": -0.88, "moment_muB": 0.21}, "top_over_its_two_ends_eV": {"r²SCAN": [1.7, 2.64]}, "top_over_the_lowest_form_eV": {"r²SCAN": 5.1}}], "lowest_route_along_[001]": {"hops_in_a_repeat": 30, "repeat_A": {"[001]": 10.63, "[1-30]": 0.0}, "highest_hop": 3, "migration_barrier_eV": {"r²SCAN": 5.1, "PBEsol": 4.74, "RPBE": 4.31}}, "lowest_route_along_[1-30]": {"highest_hop": 2, "migration_barrier_eV": {"r²SCAN": 4.52, "PBEsol": 4.1, "RPBE": 3.72}}}], "result": {"in the perfect crystal": {"migration_barrier_eV": {"r²SCAN": 2.48, "PBEsol": 2.42, "RPBE": 2.22}}, "along [001]": {"migration_barrier_eV": {"r²SCAN": 5.1, "PBEsol": 4.74, "RPBE": 4.31}}, "along [1-30]": {"migration_barrier_eV": {"r²SCAN": 4.52, "PBEsol": 4.1, "RPBE": 3.72}}, "segregation_energy_eV_negative_if_bound": {"r²SCAN": -3.53, "PBEsol": -3.13, "RPBE": -2.86}, "easiest_top_over_the_lowest_state_in_the_perfect_crystal_eV": {"r²SCAN": 0.99, "PBEsol": 0.96, "RPBE": 0.87}, "easiest_direction_less_the_perfect_crystal_eV": {"r²SCAN": 2.04, "PBEsol": 1.67, "RPBE": 1.5}, "agreement": "The methods agree on the sign. In r²SCAN, PBEsol and RPBE the migration barrier is higher along the boundary. They span 0.54 eV, or 26% of the largest.", "with_the_segregation_energy_counted": {"about": "That difference plus the segregation energy is the change in the activation energy of the flux that this defect carries, while it's dilute and in equilibrium with the perfect crystal. A strongly bound one soon fills its sites, and then gains less. Another defect may carry more.", "easiest_direction_less_the_perfect_crystal_eV": {"r²SCAN": -1.49, "PBEsol": -1.46, "RPBE": -1.36}, "agreement": "The methods agree on the sign. In r²SCAN, PBEsol and RPBE that flux has a lower activation energy along the boundary. They span 0.13 eV, or 9% of the largest."}, "log10_rates": {"about": "The common logarithm of (kT/h) exp(−E/kT), per second, with that migration barrier as E. The prefactor is assumed, and entropies and correlation are left out, so it may be off by a few powers of ten. It's for a defect that is already there.", "at_100_C": {"easiest direction": {"r²SCAN": -48.2, "PBEsol": -42.5, "RPBE": -37.4, "spread": 10.8}, "perfect crystal": {"r²SCAN": -20.6, "PBEsol": -19.8, "RPBE": -17.1, "spread": 3.5}}, "at_400_C": {"easiest direction": {"r²SCAN": -20.7, "PBEsol": -17.5, "RPBE": -14.7, "spread": 6.0}, "perfect crystal": {"r²SCAN": -5.4, "PBEsol": -5.0, "RPBE": -3.5, "spread": 1.9}}}}, "structures": {"of": "W in place of Co, with one Co vacancy, at the boundary, relaxed in r²SCAN", "cell_A": [[10.6311, 0.0, 0.0], [0.0, 8.4046, 0.0], [0.0, 0.0, 24.8159]], "boundary_at_z_A": 12.41, "symbols": "Si Si Si Si Si Si Si Si Si Si Si Si Si Si Si Si Si Si Si Si Co Co Co Co Co Co Co Co Co Co Si Si Si Si Si Si Si Si Si Si Si Si Si Si Si Si Si Si Si Si Si Si Si Si Si Si Si Si Si Si Si Si Si Si Si Si Si Si Si Si Si Si Si Si Si Si Si Si Si Si Si Si Si Si Si Si Si Si Si Si Si Si Si Si Si Si Si Si Si Si Si Si Si Si Si Si Si Si Si Si Si Si Si Si Si Si Si Si Si Si Si Si Si Si Si Si Co Co Co Co Co Co Co Co Co Co Co Co Co Co Co Co Co Co Co Co Co Co Co Co Co Co Co Co Co Co Co Co Co Co Co Co Co Co Co Co Co Co Co Co Co Co W", "lowest_form_A": [[3.66, 7.07, 0.01], [0.06, 6.96, 0.96], [9.3, 2.71, 1.14], [1.3, 2.67, 1.15], [3.94, 2.69, 1.15], [6.72, 2.5, 1.17], [1.42, 0.26, 1.95], [9.24, 0.24, 1.96], [4.04, 0.05, 1.97], [6.64, 0.03, 1.98], [1.36, 8.12, 22.98], [9.35, 8.11, 22.99], [9.25, 2.19, 23.51], [1.4, 2.17, 23.52], [6.73, 2.35, 23.58], [3.94, 2.54, 23.59], [6.38, 4.64, 24.62], [8.87, 5.31, 24.75], [1.8, 5.15, 24.79], [7.25, 7.15, 24.79], [2.72, 0.79, 0.03], [8.02, 0.85, 0.06], [5.47, 6.51, 1.22], [7.83, 4.4, 1.83], [2.63, 4.32, 1.97], [8.08, 4.06, 22.85], [5.45, 6.57, 23.54], [0.08, 6.29, 23.7], [10.61, 3.74, 24.37], [4.04, 4.79, 24.64], [9.26, 6.0, 2.78], [1.36, 6.0, 2.82], [3.97, 5.98, 2.87], [6.68, 6.01, 3.0], [9.24, 3.53, 3.62], [6.62, 3.49, 3.66], [1.33, 3.52, 3.66], [3.98, 3.48, 3.67], [1.3, 0.99, 4.51], [3.99, 0.99, 4.49], [6.63, 0.99, 4.5], [9.32, 1.0, 4.52], [1.3, 6.88, 5.32], [3.97, 6.88, 5.34], [9.31, 6.88, 5.36], [6.64, 6.88, 5.37], [1.3, 4.36, 6.16], [9.29, 4.36, 6.16], [3.93, 4.36, 6.18], [6.67, 4.36, 6.2], [9.28, 1.84, 7.06], [1.31, 1.85, 7.04], [3.96, 1.82, 7.03], [6.66, 1.82, 7.04], [1.28, 7.72, 7.92], [9.31, 7.73, 7.92], [3.98, 7.72, 7.84], [6.64, 7.74, 7.9], [9.29, 5.22, 8.7], [1.29, 5.23, 8.68], [6.63, 5.2, 8.65], [3.99, 5.21, 8.64], [9.32, 2.69, 9.57], [3.96, 2.72, 9.45], [1.3, 2.71, 9.56], [6.61, 2.67, 9.5], [4.03, 0.17, 10.3], [6.63, 0.21, 10.57], [9.16, 0.26, 10.56], [1.38, 0.27, 10.5], [1.46, 6.05, 11.13], [9.14, 6.01, 11.14], [3.98, 6.07, 11.14], [6.62, 6.03, 11.16], [3.91, 3.65, 12.16], [1.46, 3.6, 12.14], [9.16, 3.61, 12.15], [3.69, 1.12, 12.45], [6.68, 3.52, 12.18], [10.63, 1.64, 13.49], [1.42, 5.73, 13.54], [9.18, 5.71, 13.55], [6.64, 5.78, 13.57], [3.98, 5.82, 13.57], [9.08, 8.21, 14.37], [1.54, 8.22, 14.39], [6.63, 8.3, 14.36], [4.11, 8.31, 14.46], [1.44, 2.42, 15.27], [9.23, 2.4, 15.28], [6.67, 2.38, 15.37], [4.05, 2.4, 15.27], [1.36, 4.9, 16.01], [3.98, 4.88, 16.05], [9.29, 4.89, 16.01], [6.66, 4.88, 16.06], [9.35, 7.4, 16.87], [6.63, 7.41, 16.9], [4.02, 7.4, 16.94], [1.32, 7.41, 16.85], [9.33, 1.55, 17.75], [6.64, 1.53, 17.79], [1.34, 1.54, 17.73], [4.01, 1.54, 17.77], [9.31, 4.04, 18.55], [1.34, 4.05, 18.56], [6.65, 4.08, 18.61], [3.98, 4.08, 18.61], [1.35, 6.57, 19.43], [9.31, 6.58, 19.41], [6.68, 6.57, 19.44], [3.98, 6.57, 19.45], [9.32, 0.68, 20.21], [1.35, 0.66, 20.24], [6.64, 0.71, 20.29], [4.01, 0.71, 20.3], [1.28, 3.15, 21.06], [9.34, 3.17, 21.09], [3.93, 3.24, 21.1], [6.7, 3.24, 21.12], [1.32, 5.75, 21.85], [6.73, 5.71, 21.89], [9.33, 5.72, 21.91], [3.96, 5.66, 22.05], [6.66, 8.31, 22.75], [4.03, 8.32, 22.78], [5.31, 1.78, 2.72], [10.6, 1.85, 2.8], [2.65, 7.72, 3.63], [8.01, 7.73, 3.67], [10.6, 5.2, 4.45], [5.3, 5.16, 4.56], [7.97, 2.67, 5.33], [2.64, 2.66, 5.34], [10.62, 0.15, 6.22], [5.31, 0.16, 6.19], [2.61, 6.07, 7.02], [7.99, 6.06, 7.04], [-0.02, 3.55, 7.88], [5.3, 3.52, 7.82], [2.62, 0.98, 8.76], [7.97, 0.99, 8.8], [-0.03, 6.93, 9.74], [5.32, 6.89, 9.58], [7.91, 4.32, 10.37], [2.68, 4.38, 10.35], [5.23, 2.02, 11.19], [10.63, 2.02, 11.38], [7.85, 7.44, 12.48], [2.76, 7.54, 12.48], [5.49, 1.72, 13.62], [2.72, 3.99, 14.18], [7.9, 3.94, 14.18], [5.32, 6.56, 15.18], [-0.01, 6.57, 15.02], [7.99, 0.67, 16.09], [2.7, 0.69, 16.05], [0.02, 3.24, 16.84], [5.32, 3.24, 16.95], [2.65, 5.74, 17.7], [8.0, 5.74, 17.7], [0.03, 8.25, 18.54], [5.33, 8.25, 18.61], [7.99, 2.38, 19.43], [2.66, 2.36, 19.42], [10.62, 4.87, 20.22], [5.32, 4.89, 20.32], [8.03, 7.46, 21.15], [2.67, 7.44, 21.17], [10.63, 1.36, 21.96], [5.32, 1.63, 22.04], [2.46, 4.04, 22.77], [10.61, -0.64, 12.43]], "top_of_the_easiest_route_A": [[3.66, 7.07, 0.01], [0.06, 6.96, 0.96], [9.3, 2.71, 1.14], [1.3, 2.67, 1.15], [3.94, 2.69, 1.15], [6.72, 2.5, 1.17], [1.42, 0.26, 1.95], [9.24, 0.24, 1.96], [4.04, 0.05, 1.97], [6.64, 0.03, 1.98], [1.36, 8.12, 22.98], [9.35, 8.11, 22.99], [9.25, 2.19, 23.51], [1.4, 2.17, 23.52], [6.73, 2.35, 23.58], [3.94, 2.54, 23.59], [6.38, 4.64, 24.62], [8.87, 5.31, 24.75], [1.8, 5.15, 24.79], [7.25, 7.15, 24.79], [2.72, 0.79, 0.03], [8.02, 0.85, 0.06], [5.47, 6.51, 1.22], [7.83, 4.4, 1.83], [2.63, 4.32, 1.97], [8.08, 4.06, 22.85], [5.45, 6.57, 23.54], [0.08, 6.29, 23.7], [10.61, 3.74, 24.37], [4.04, 4.79, 24.64], [9.25, 6.0, 2.77], [1.34, 5.98, 2.82], [3.96, 5.97, 2.86], [6.67, 6.0, 2.99], [9.23, 3.52, 3.6], [6.61, 3.48, 3.64], [1.32, 3.51, 3.64], [3.96, 3.46, 3.66], [1.28, 0.96, 4.5], [3.97, 0.97, 4.47], [6.61, 0.96, 4.49], [9.31, 0.98, 4.51], [1.29, 6.85, 5.32], [3.93, 6.83, 5.34], [9.29, 6.85, 5.34], [6.62, 6.86, 5.34], [1.27, 4.33, 6.13], [9.27, 4.33, 6.14], [3.9, 4.33, 6.15], [6.64, 4.32, 6.15], [9.27, 1.81, 7.03], [1.27, 1.81, 7.01], [3.91, 1.76, 6.98], [6.63, 1.78, 6.99], [1.23, 7.65, 7.93], [9.29, 7.68, 7.9], [3.92, 7.68, 7.81], [6.59, 7.67, 7.86], [9.24, 5.16, 8.64], [1.3, 5.15, 8.74], [6.52, 5.18, 8.56], [3.92, 5.13, 8.65], [9.23, 2.68, 9.51], [3.93, 2.61, 9.34], [1.32, 2.67, 9.51], [6.55, 2.59, 9.44], [3.93, 0.15, 10.28], [6.55, 0.11, 10.34], [9.27, 0.29, 10.58], [1.27, 0.21, 10.55], [1.39, 5.86, 11.15], [8.78, 6.14, 10.84], [3.86, 6.07, 11.2], [6.44, 5.85, 11.18], [4.39, 3.82, 12.33], [1.85, 3.01, 12.27], [9.29, 3.88, 11.83], [3.34, 1.18, 12.4], [6.95, 1.41, 12.36], [10.54, 1.6, 13.37], [1.5, 5.57, 13.77], [8.48, 4.48, 13.97], [6.68, 5.94, 13.52], [3.94, 5.92, 13.61], [9.2, 8.14, 14.28], [1.39, 8.26, 14.42], [6.58, 8.43, 14.34], [3.99, 8.38, 14.43], [1.43, 2.41, 15.24], [9.35, 2.51, 15.22], [6.67, 2.53, 15.14], [4.01, 2.39, 15.45], [1.44, 4.9, 16.13], [4.05, 4.95, 16.08], [9.4, 5.0, 16.2], [6.65, 5.04, 16.13], [9.34, 7.51, 16.89], [6.68, 7.53, 16.9], [4.04, 7.44, 16.95], [1.37, 7.43, 16.95], [9.34, 1.57, 17.74], [6.7, 1.58, 17.74], [1.35, 1.56, 17.78], [4.06, 1.58, 17.8], [9.32, 4.08, 18.58], [1.37, 4.08, 18.6], [6.69, 4.13, 18.64], [4.06, 4.08, 18.62], [1.37, 6.6, 19.44], [9.33, 6.61, 19.44], [6.68, 6.62, 19.48], [4.03, 6.62, 19.49], [9.31, 0.72, 20.23], [1.39, 0.7, 20.26], [6.67, 0.75, 20.3], [4.03, 0.73, 20.31], [1.3, 3.17, 21.07], [9.35, 3.19, 21.1], [3.95, 3.27, 21.12], [6.71, 3.25, 21.12], [1.34, 5.76, 21.86], [6.75, 5.72, 21.91], [9.34, 5.73, 21.92], [3.96, 5.67, 22.06], [6.66, 8.32, 22.76], [4.04, 8.33, 22.8], [5.31, 1.77, 2.72], [10.6, 1.84, 2.8], [2.64, 7.71, 3.63], [8.0, 7.72, 3.66], [10.58, 5.18, 4.43], [5.28, 5.14, 4.53], [7.96, 2.64, 5.3], [2.61, 2.63, 5.31], [10.6, 0.1, 6.2], [5.28, 0.11, 6.17], [2.57, 6.0, 7.04], [7.95, 6.03, 7.0], [-0.02, 3.52, 7.85], [5.26, 3.47, 7.75], [2.56, 0.91, 8.7], [7.95, 0.92, 8.73], [-0.06, 6.88, 9.73], [5.19, 6.83, 9.58], [7.77, 4.31, 10.2], [2.78, 4.21, 10.47], [5.14, 1.92, 11.12], [10.6, 2.1, 11.26], [7.74, 7.72, 12.28], [2.47, 7.46, 12.53], [5.13, 1.89, 13.61], [2.88, 3.93, 14.24], [6.78, 3.66, 12.5], [5.36, 6.66, 15.15], [0.08, 6.58, 15.29], [8.01, 0.81, 15.94], [2.68, 0.7, 16.13], [0.05, 3.25, 16.87], [5.44, 3.31, 16.92], [2.73, 5.75, 17.77], [8.0, 5.82, 17.74], [0.02, 8.29, 18.59], [5.37, 8.31, 18.61], [8.0, 2.41, 19.42], [2.7, 2.4, 19.43], [10.64, 4.9, 20.24], [5.34, 4.92, 20.34], [8.04, 7.48, 21.16], [2.69, 7.46, 21.18], [10.64, 1.37, 21.96], [5.33, 1.64, 22.04], [2.46, 4.04, 22.78], [-0.44, 6.39, 12.69]]}, "notes_on_the_results": {"doubts": ["For W in place of Co, with one Co vacancy, at the boundary: its lowest form has an atom on another element's site, and might come apart. Such forms weren't sought systematically, so other cells may have one that was missed. In r²SCAN, at the relaxations' settings, it lies 0.78 eV under the lowest relaxed form with none, from which its barriers would be that much lower. The relaxed hops of its routes don't pass that form, so its barriers assume equilibrium between the forms, and leaving it may take more.", "For W in place of Co, with one Co vacancy, at the boundary: its route along [001] passes a form with an atom on another element's site, and such routes weren't sought systematically.", "For W in place of Co, with one Co vacancy, at the boundary: its route along [1-30] passes a form with an atom on another element's site, and such routes weren't sought systematically.", "For W in place of Co, with one Co vacancy, in the perfect crystal: its route in any direction passes a form with an atom on another element's site, and such routes weren't sought systematically."]}, "run_times": ["search for forms and paths on the learned potential PET-MAD (173 atoms): 16,847 s on 16 vCPUs (AMD EPYC).", "r²SCAN relaxations of forms, paths and saddles in the DFT code, 25 runs (173 atoms): 15 to 164 s each on one H100.", "force constants on the learned potential PET-MAD, from which DFT's optimiser starts, 25 runs (173 atoms): 50 to 617 s each on 8 vCPUs (AMD EPYC, Intel Xeon).", "search for forms and paths on the learned potential PET-MAD, 13 runs (95 to 173 atoms): 3 to 3,487 s each on 8 vCPUs (AMD EPYC, Intel Xeon).", "r²SCAN relaxations of forms, paths and saddles in the DFT code, 12 runs (95 to 173 atoms): 186 to 5,699 s each on 8 vCPUs (AMD EPYC 9755).", "r²SCAN single point, with a search for lower electronic states, in the DFT code, 14 runs (95 to 324 atoms): 37 to 96 s each on one H100.", "PBEsol stresses of the perfect crystal, for its lattice, in the DFT code (3 atoms): 6 s on 16 vCPUs (AMD EPYC).", "PBEsol single point, with a search for lower electronic states, in the DFT code, 4 runs (173 atoms): 22 to 29 s each on one H100.", "RPBE stresses of the perfect crystal, for its lattice, in the DFT code (3 atoms): 6 s on 16 vCPUs (AMD EPYC).", "RPBE single point, with a search for lower electronic states, in the DFT code, 4 runs (173 atoms): 21 to 25 s each on one H100.", "r²SCAN single point, with a search for lower electronic states, in the DFT code (174 atoms): 42 s on one H200.", "PBEsol single point, with a search for lower electronic states, in the DFT code (174 atoms): 25 s on one H200.", "RPBE single point, with a search for lower electronic states, in the DFT code (174 atoms): 19 s on one H200.", "r²SCAN single point, with a search for lower electronic states, in the DFT code, 7 runs (95 to 96 atoms): 340 to 732 s each on 8 vCPUs (AMD EPYC, AMD EPYC 9755).", "r²SCAN single point, with a search for lower electronic states, in the DFT code, in which at least one calculation stopped for want of memory (95 atoms): 845 s on 8 vCPUs (AMD EPYC 9755).", "PBEsol single point, with a search for lower electronic states, in the DFT code, 4 runs (95 to 96 atoms): 149 to 265 s each on 8 vCPUs (AMD EPYC, AMD EPYC 9755).", "RPBE single point, with a search for lower electronic states, in the DFT code, 4 runs (95 to 96 atoms): 137 to 280 s each on 8 vCPUs (AMD EPYC, AMD EPYC 9755).", "r²SCAN relaxation (95 atoms): 102 s on 8 vCPUs (AMD EPYC 9755).", "r²SCAN relaxation (323 atoms): 14 s on one H100."]}